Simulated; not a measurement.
{"formula": "VNi2Ir", "space_group": "I-4m2", "property": "orbital make-up of the electronic states", "method": {"name": "r²SCAN, with Löwdin's projections of the states", "program": "our DFT code", "known_error": "In our tests on 61 crystals, our DFT code and VASP agreed within 0.05 eV on a centre and 1 point on a share nine times in ten, but another choice of orbitals often changes a share by 10 to 60% of itself, and typically moves a centre by 0.1 eV, or by 0.3 for an early metal's d and 0.7 for a metal's p."}, "notes": ["Our DFT code projects the states on free atoms' orbitals, made orthogonal by Löwdin's method, and our own script averages over energy, so counts and shares are approximate.", "A shell's centre is the mean energy of the middle 80% of its filled states, over all its element's atoms, and its marks are the means around their 10% and 90% points. Its count includes its share of the bonds, so a formally empty shell has one too.", "Energies are from the Fermi level, and states are counted down to −12 eV, or −17 for V 3d. A shell may have gaps between its marks, so its centre is a mean and needn't be a level. Weight in a distant band can pull a mark far out, and the centre too.", "Densities of states are of both spins, and are converged to about 5%, except beside narrow peaks and in dips. Those at the Fermi level are averaged over about 0.1 eV, so beside a steep edge they take in its tail.", "The rest of the states lies in shells that aren't named, such as most elements' outer s, or in no orbital, as between the atoms. Most metals' empty p shells aren't projected on, so their neighbours' counts and shares take in part of that weight.", "These states are calculated without spin–orbit coupling, which would split Ir 5d."], "values": {"filled_shells": {"V 3d": {"electrons_per_atom": 3.9, "centre_eV": -2.49, "lower_mark_eV": -5.2, "upper_mark_eV": -0.5}, "Ni 3d": {"electrons_per_atom": 8.8, "centre_eV": -2.06, "lower_mark_eV": -4.3, "upper_mark_eV": -0.6}, "Ir 5d": {"electrons_per_atom": 8.0, "centre_eV": -3.66, "lower_mark_eV": -5.4, "upper_mark_eV": -0.9}}, "states_at_the_fermi_level_per_eV_per_atom": 0.75, "mean_states_per_eV_per_atom_in_ranges_from_the_fermi_level": {"−1.5 to 0 eV": 1.53, "−0.3 to 0 eV": 1.02, "0 to 0.3 eV": 0.7, "0 to 1.5 eV": 0.91}, "shares_at_the_fermi_level_percent": {"Ni 3d": 48, "V 3d": 25, "Ir 5d": 17, "the rest": 10}, "states_at_the_fermi_level_per_eV_per_atom_of_its_element": {"V 3d": 0.76, "Ni 3d": 0.71, "Ir 5d": 0.51}}, "structure": {"cell": {"a": 3.646, "c": 7.205}, "sites": [["V", "2a", 0, 0, 0], ["Ni", "2b", 0, 0, 0.5], ["Ni", "2c", 0, 0.5, 0.25], ["Ir", "2d", 0, 0.5, 0.75]], "relaxed_in": "r²SCAN", "starting_structure": "a calculated one from the Alexandria database"}, "ground_state": {"method": "r²SCAN", "program": "our DFT code", "energy_above_hull_meV_per_atom": 1, "magnetic_order": "none"}, "notes_on_the_results": {"notes": ["Within 1.5 eV of the Fermi level the density of states, per eV and atom and averaged over about 0.1 eV, is highest (2.21) at −1.25 eV. It stays above half of that from −2.88 to −0.18 eV, which reaches beyond those 1.5 eV. Within 1.5 eV of the Fermi level it is lowest (0.63) at +0.25 eV."]}, "run_times": {"this_property": ["Our DFT code, r²SCAN single point with density of states (4 atoms, 11×11×11 k-mesh, 20×20×20 k-mesh for the density of states): 47 s on 4 vCPUs (AMD EPYC)."]}}